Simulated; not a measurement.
{"formula": "Ni2TeO6", "space_group": "P4_2/mnm", "property": "magnetic ordering temperature, exchange couplings and magnons", "method": {"name": "r²SCAN linear response, with a classical Monte Carlo", "program": "The DFT code and UppASD 6.0.2"}, "notes": ["These values belong to the calculated collinear order, which may well not be the real one, and another order would have others.", "The spins are turned slightly, with all the electrons free to relax, and the energy is mapped on E = −Σ J e·e over pairs of unit vectors, so a positive J favours parallel spins.", "The response leaves out the U with which the crystal was relaxed.", "The Curie–Weiss temperature is much rougher than an ordering temperature, and can have the wrong sign where couplings compete.", "A coupling's neighbours are the number of such pairs that an atom of its first site has, on average.", "The values leave out spin–orbit coupling.", "The remaining notes are on the crystal's structure and ground state.", "r²SCAN+U can choose the wrong magnetic order, or give one to a crystal that really has none."], "caution": "Some of these results are doubtful; see the notes after them.", "structure": {"cell": {"a": 4.527, "c": 8.891}, "sites": [["Ni", "4e", 0, 0, 0.3334], ["Te", "2a", 0, 0, 0], ["O", "4f", 0.3047, 0.3047, 0], ["O", "8j", 0.3086, 0.3086, 0.3329]], "relaxed_in": "r²SCAN+U (U = 2.4 eV on Ni)", "starting_structure": "a guess, made by putting other elements into another crystal's structure, and relaxing or resizing it with learned potentials"}, "values": {"curie_temperature_K": 287, "mean_field_temperature_K": 565, "curie_weiss_temperature_K": 565, "model_keeps_the_order": true, "magnon_bandwidth_meV": 583, "spin_wave_stiffness_meV_Å2": 196, "exchange_stiffness_pJ_per_m": 1.7, "mean_spins_with_what_they_induce_μB": {"Ni": 1.0}, "chief_couplings": [{"pair": "Ni–Ni", "distance_Å": 2.96, "neighbours": 1, "J_meV": 5.8}, {"pair": "Ni–Ni", "distance_Å": 3.53, "neighbours": 4, "J_meV": 35.2}, {"pair": "Ni–Ni", "distance_Å": 4.53, "neighbours": 4, "J_meV": -3.9}, {"pair": "Ni–Ni", "distance_Å": 5.41, "neighbours": 4, "J_meV": 1.1}, {"pair": "Ni–Ni", "distance_Å": 5.48, "neighbours": 4, "J_meV": -1.1}, {"pair": "Ni–Ni", "distance_Å": 5.48, "neighbours": 4, "J_meV": -0.7}, {"pair": "Ni–Ni", "distance_Å": 5.93, "neighbours": 1, "J_meV": -1.8}, {"pair": "Ni–Ni", "distance_Å": 6.4, "neighbours": 2, "J_meV": 10.5}, {"pair": "Ni–Ni", "distance_Å": 6.4, "neighbours": 2, "J_meV": 1.2}]}, "ground_state": {"method": "r²SCAN+U", "program": "dft", "energy_above_hull_meV_per_atom": 69, "magnetic_order": "ferromagnetic", "kind_of_order_is_decided_in_this_method": false}, "notes_on_the_results": {"notes": ["An oxide or a halide without a gap is often a false metal, whose couplings can be far from the real crystal's.", "In this calculation it is a metal.", "All of one atom's couplings add up to: Ni +146 meV. The model fades them out between 12 and 24 Å, and each sum is of the faded ones, though the chief couplings are given whole.", "In the model this order is stable against every small turn, so no spiral, canting or other order lies lower.", "In one direction its order has next to no stiffness, since its layers or chains are hardly coupled or since couplings cancel, and a lone layer or chain of such spins never quite orders. So the Monte Carlo's figure is only an estimate: the temperature at which the order spreads across the finite sample that was simulated, or across one of its layers. Whether and where the real crystal orders would depend on its anisotropy and on quantum fluctuations, which are left out.", "The magnons are from linear spin-wave theory without anisotropy. Their stiffness is the geometric mean of three principal values that run from 8.8 to 930 meV Å². The higher magnons would be broadened by the electrons' spin flips. The model holds these small moments at a fixed size, so its magnons may be far off.", "The response is on a k-mesh of 486 points, with a smearing of 0.1 eV.", "Moments this small change their size as they turn, which the model leaves out, so the temperatures may be wrong by a factor of two or more.", "A metal's distant couplings converge slowly. In our test on 142 metals of up to 16 atoms, by the force theorem, a k-mesh 1.5 times as fine, with the couplings faded out by 36 Å, changed the mean-field temperature by a median 1%. It changed those stiffnesses and magnon speeds that we would give as values by a median 3%, and one in ten by over 14%, and it reversed the order's stability against small turns in 9 of the metals.", "The remaining notes are on the crystal's structure and ground state.", "The magnetic order is undecided, since the lowest states are too close to rank with confidence.", "The crystal comes out as a metal with its U, which suits insulators: a U favours moments, and an order of charges or orbitals that would open a gap can be missed."]}, "run_times": {"this_property": ["r²SCAN single point (18 atoms, 72 k-points, spin-polarised, light settings): 45 s on 4 vCPUs (Intel Xeon).", "r²SCAN single point with exchange couplings (18 atoms, 486 k-points, spin-polarised): 4.5 min on 8 vCPUs (Intel Xeon).", "UppASD, classical Heisenberg Monte Carlo temperature scan with the model's ground state and spin waves (4 spins and 2,548 couplings per cell, supercells of some thousands of spins): 12 min on 2 vCPUs (AMD EPYC).", "Together these used 64 vCPU-minutes."]}}